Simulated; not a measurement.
{"formula": "Na2Li2B2O5", "space_group": "Cmcm", "property": "effective masses", "method": {"name": "r²SCAN without spin–orbit coupling or phonons, as the bare bands' conductivity masses, averaged over each edge's carriers at 300 K", "program": "The DFT code and BoltzTraP2 26.3.1", "known_error": "We have no test on bands as narrow as its holes', whose masses depend strongly on the functional, and whose real carriers often hop as small polarons, while in our tests the electrons' masses of 12 semiconductors were 8% off HSE06's."}, "notes": ["A carrier's mass is the harmonic mean over directions.", "The distance to the next band is the least at one k-point, among the states within 0.1 eV of the edge.", "The remaining notes are on the crystal's structure and ground state.", "The gap in r²SCAN is typically 20 to 30% too narrow, by our tests."], "values": {"electron_mass_mₑ": 0.57, "electron_masses_by_direction_mₑ": {"along a": 0.4, "along c": 0.7, "along b": 0.75}, "electron_density_of_states_mass_mₑ": 0.59, "effective_density_of_conduction_states_at_300_K_per_cm3": 1.1e+19, "conduction_bottom_at": "Γ", "distance_to_the_next_conduction_band_eV": 0.42, "hole_mass_mₑ": 4.9, "hole_masses_by_direction_mₑ": {"along b": 3.0, "along c": 4.0, "along a": 34}, "hole_density_of_states_mass_mₑ": 7.5, "effective_density_of_valence_states_at_300_K_per_cm3": 5.2e+20, "valence_top_at": "Γ", "distance_to_the_next_valence_band_eV": 0.0}, "structure": {"cell": {"a": 3.275, "b": 9.978, "c": 13.365}, "sites": [["Na", "4a", 0, 0, 0], ["Na", "4c", 0, 0.1235, 0.25], ["Li", "8f", 0, 0.2899, 0.5688], ["B", "8f", 0, 0.4105, 0.1523], ["O", "4c", 0, 0.3552, 0.25], ["O", "8f", 0, 0.3179, 0.0764], ["O", "8f", 0, 0.4561, 0.6355]], "relaxed_in": "r²SCAN", "starting_structure": "a measured one from the Crystallography Open Database"}, "ground_state": {"method": "r²SCAN", "program": "dft", "energy_above_hull_meV_per_atom": 0, "magnetic_order": "none"}, "run_times": {"this_property": ["r²SCAN single point with band energies, 6 runs (22 atoms, 48 k-points): from 8 s (bands at 68 k-points) to 20 s (bands at 320 k-points) on 16 vCPUs (AMD EPYC), summing to 70 s.", "r²SCAN single point with band energies (22 atoms, 48 k-points, bands at 1 k-point): 9 s on 4 vCPUs (AMD EPYC).", "BoltzTraP2, band interpolation and Boltzmann transport (22 atoms, 8 bands, 473 irreducible k-points): 47 s on 4 vCPUs (AMD EPYC).", "Together these used 22 vCPU-minutes."]}}